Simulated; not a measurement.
{"formula": "Ba2SrO3", "space_group": "P-3m1", "property": "surface energy and band edges", "of": {"face": "(1 0 -1 0)", "termination": "BaO, with SrO at 1.10 Å beneath it as cut"}, "method": {"name": "r²SCAN on a slab, with HSE06 for the band edges that are marked so", "program": "dft", "known_error": "In our tests on ten faces, ionisation energies were on average 0.4 eV off in HSE06 and 0.8 in r²SCAN, and up to 1.1 and 1.7 too low (MgO), and seven faces' affinities 0.3 and 0.4 eV off on average, and up to 0.9 and 1.2; the surface energy is untested."}, "notes": ["The band edges are the crystal's own, and leave out the face's states in the gap.", "The cut breaks 16.7 Ba–O (2.74 to 2.75 Å) and 5.6 Sr–O (2.64 Å) bonds per nm², for the two new faces together.", "The slab is bare and stoichiometric. A learned potential (PET-OMat) chose its cut and starting positions, from which r²SCAN relaxed it, with its middle held. A reconstruction may have been missed.", "The remaining notes are on the crystal's structure and ground state.", "The gap in r²SCAN is typically 20 to 30% too narrow, by our tests."], "caution": "Some of these results are doubtful; see the notes after them.", "values": {"surface_energy_J_per_m2": 1.05, "ionisation_energy_eV": 3.53, "electron_affinity_eV": 0.76, "ionisation_energy_hse06_eV": 4.12, "electron_affinity_hse06_eV": 0.39, "gap_at_face_eV": 1.84, "filled_surface_states_above_valence_top_eV": 0.47, "empty_surface_states_below_conduction_bottom_eV": 0.46, "tensile_surface_stress_averaged_over_directions_N_per_m": -0.6, "outer_atoms_move_out_from_slab_middle_A": {"Ba": -0.07, "O": -0.56}}, "structure": {"cell": {"a": 3.822, "c": 9.419}, "sites": [["Ba", "2d", "1/3", "2/3", 0.3265], ["Sr", "1a", 0, 0, 0], ["O", "1b", 0, 0, 0.5], ["O", "2d", "1/3", "2/3", 0.8467]], "relaxed_in": "r²SCAN", "starting_structure": "a calculated one from the Open Quantum Materials Database", "slab": {"atoms": 42, "thickness_A": 23.2, "surface_cell": {"a": 3.82, "b": 9.42, "gamma": 90.0}}}, "ground_state": {"method": "r²SCAN", "program": "dft", "energy_above_hull_meV_per_atom": 21, "magnetic_order": "none"}, "notes_on_the_results": {"notes": ["The lowest of the face's empty states lies only 1.22 eV under the vacuum level, and so may reach well outside the face."]}, "run_times": {"this_property": ["The learned potential PET-OMat, first guess at the structure, which DFT may not use (6 atoms): 15 s on 4 vCPUs (AMD EPYC).", "The learned potential PET-OMat, screening and relaxations of candidate slabs, 3 runs (at most 128 atoms): from 43 s (1 face) to 3.5 min (14 faces) on 16 vCPUs (AMD EPYC), summing to 5.1 min.", "r²SCAN relaxation in a fixed cell, 8 runs (cell with vacuum): from 16 s (30 atoms, 10 k-points, 5 steps) to 78 s (84 atoms, 6 k-points, 6 steps) on 16 vCPUs (AMD EPYC), summing to 5.2 min.", "r²SCAN single point, 6 runs: from 8 s (6 atoms, 144 k-points) to 34 s (30 atoms, 8 k-points, cell with vacuum) on 4 vCPUs (AMD EPYC), summing to 1.9 min.", "r²SCAN single point, 10 runs (cell with vacuum): from 11 s (30 atoms, 18 k-points) to 61 s (84 atoms, 6 k-points) on 16 vCPUs (AMD EPYC), summing to 4.7 min.", "r²SCAN single point with band energies, 4 runs (cell with vacuum): from 36 s (42 atoms, 12 k-points, bands at 21 k-points) to 1.9 min (84 atoms, 6 k-points, bands at 17 k-points) on 16 vCPUs (AMD EPYC), summing to 4.7 min.", "r²SCAN single point with band energies (6 atoms, 72 k-points, bands at 1 k-point): 5 s on 4 vCPUs (AMD EPYC).", "HSE06 single point (6 atoms, 72 k-points): 5 s on 16 vCPUs (AMD EPYC).", "HSE06 single point, 4 runs (cell with vacuum): from 43 s (30 atoms, 8 k-points) to 1.7 min (60 atoms, 4 k-points) on 16 vCPUs (AMD EPYC), summing to 4.9 min.", "Together these used 6.7 vCPU-hours.", "These runs were for 4 cuts of its faces together."]}}